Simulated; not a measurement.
{"property": "adsorption energy", "adsorbate": "NH2", "adsorbate_name": "amino radical", "adsorbate_formula": "H2N", "surface": "bare tetragonal W₂N(001), of the β-Mo₂N type", "series": ["Adsorption of NHx on bare tetragonal W₂N(001), of the β-Mo₂N type, changing the number of H", "Adsorption of the radicals CH3, NH2, OH and F on bare tetragonal W₂N(001), of the β-Mo₂N type, changing the element", "Adsorption of NH2 on the bare (100) faces of cubic nitrides and carbides, changing the compound"], "definition": "The energy of the slab with one adsorbate, less those of the relaxed clean slab and the free adsorbate, so that a negative one means binding. It has no zero-point, thermal or spin–orbit term.", "method": "Plane-wave PAW DFT, with a dipole correction and Gaussian smearing of 0.2 eV, extrapolated to none. r²SCAN+rVV10 relaxed the slabs at a cutoff of 570 eV with a shifted 2×2 mesh, and their energies are single points with a Γ-centred 3×3 mesh. rev-vdW-DF2, vdW-DF2 and RPBE each relaxed the lowest structure and its references again, with no search of its own (so a looser form may be lower in it) and with the slab scaled to its own lattice, at 510 eV (570 for vdW-DF2). The free adsorbate is in a box, at Γ with 0.01 eV of smearing. The DFT code's cutoffs are the middle of a smooth edge, and its single points have its search for lower electronic states. The slab's runs have no spin, and that with the adsorbate was tested for a magnetic state.", "slab": "The slab was cut from the bulk crystal, with 4 atomic layers. The lowest 2 are held at the bulk's places. The best arrangements from annealing with the learned potential PET-MAD-S were at most 0.01 eV lower in DFT. Its cell has 64 W and 32 N, and one adsorbate on one side, which is 0.68 per nm².", "search": "The learned potential PET-MAD with D3 and another learned potential proposed poses from 208 starts and 24 further moves. DFT took a few steps in 10 trials, and went on to relax 3. The search was for the whole molecule, and didn't look for its reactions, whose products may lie much lower. Starts were put in contact, so a barrier may lie between the gas and a structure here.", "known_errors": "Against 5 measured energies of small molecules on RuO₂, IrO₂ and TiN, r²SCAN+rVV10 failed our check. It missed them by 0.47 eV on average (41% of their mean), mostly binding too strongly. The other methods' errors in the energies were 31% in rev-vdW-DF2, 17% in vdW-DF2 and 36% in RPBE. Against the RPA on its own structures, on Cu, Ru, Mo and TiN, r²SCAN+rVV10 bound molecules more strongly by 0.42 eV on average (44%, in 38 cases), and atoms and radicals by 0.45 eV (12%, in 17). rev-vdW-DF2 did so by 21% and 13%. In 70 random cases, two searches that were at least as thorough as this one differed by over 0.05 eV in five (by up to 1.2 eV, or about 50%), and in a sixth only one of them found a minimum with the molecule whole. So a lower structure is missed in a few per cent or more. In 25 cases, 1.3 to 2 times the area moved the energy by 0.02 eV on average (1%), and 0.19 at most. On ten metallic faces two more held layers moved CO's and O's energies by 0.06 eV on average (2%), and by 0.13 at most.", "notes": ["This ordered crystal is a model of the cubic phase, whose N atoms are disordered.", "The energies here count from a higher, metastable form."], "adsorption_energy_eV": {"r²SCAN+rVV10": -3.88, "rev-vdW-DF2": -3.89, "vdW-DF2": -3.53, "RPBE": -3.26}, "agreement": "The 4 functionals agree on the sign. They span 0.63 eV, or 16% of r²SCAN+rVV10's value.", "in_r²SCAN+rVV10": {"geometry": {"about": "A bond here is a distance within 0.4 Å of the sum of two covalent radii, or 0.3 Å with H.", "binding": "Its N is bonded to 2 W of the surface.", "bonds_to_the_surface": {"adsorbate N (which had bonds to 2 H) to surface W (which had 3 N among its neighbours)": {"ang": [2.19], "bond_index_ICOBI": [0.54]}, "adsorbate N (which had bonds to 2 H) to surface W (which had 2 N among its neighbours)": {"ang": [2.23], "bond_index_ICOBI": [0.48]}}, "height_of_its_lowest_N_over_the_outermost_N_and_W_ang": 1.53, "its_most_changed_bonds_free_and_adsorbed_ang": {"N–H": [[1.026, 1.014], [1.026, 1.016]]}, "angles_free_and_adsorbed_deg": {"at its bonded N": [[102.8], [108.3]]}, "largest_move_in_the_slab_but_for_H_ang": {"N": 0.27}, "shortest_distance_to_its_periodic_images_ang": 10.46}, "parts_of_the_energy_eV": {"straining_the_slab": 0.31, "straining_the_adsorbate": 0.03, "joining_the_two_in_those_shapes": -4.22}, "rVV10's_term_within_the_whole_eV": -0.18, "bader_charges_e": {"net_on_the_adsorbate's_atoms": -0.53, "at_its_closest_bonds_before_and_after": {"surface W (which had 3 N among its neighbours)": [1.0, 1.23], "adsorbate N (which had bonds to 2 H)": [-0.67, -1.27], "surface W (which had 2 N among its neighbours)": [0.65, 0.93]}}, "dipole_of_the_free_adsorbate_debye": 1.77, "work_function_clean_and_covered_eV": [3.88, 3.71], "d_band_centre_of_the_clean_site_from_the_fermi_level_eV": {"W": -0.34}, "moments_muB": {"free_adsorbate": 1.0, "clean_slab": 0.0, "slab_with_the_adsorbate": 0.0, "of_which_on_the_adsorbate_by_hirshfeld": 0.0}, "vibrations": {"about": "Harmonic and unscaled. The slab is fixed. Modes against the surface are rough, and those under 100 cm⁻¹ aren't listed.", "free_per_cm": [3455, 3361, 1531], "adsorbed_per_cm": [3541, 3443, 1527, 804, 759, 619, 464, 275, 243], "change_of_zero_point_energy_on_adsorption_eV": 0.21}, "other_relaxed_structures": [{"binding": "Its N is bonded to 1 W of the surface.", "closest_bonds": ["adsorbate N (which had bonds to 2 H) to surface W (which had 3 N among its neighbours), 1.98 Å"], "energy_from_the_same_zero_eV": -3.69}], "structure": {"about": "In Å, from the slab's nearest atom, with z along the outward normal.", "cell_ang": [[12.103, 0.0, 0.0], [0.0, 12.103, 0.0], [0.0, 0.0, 23.0]], "adsorbate": ["N -0.17 1.50 1.59", "H -1.03 1.56 2.12", "H 0.61 1.50 2.25"], "nearest_atoms_of_the_slab": ["W 0.00 0.00 0.00", "W 0.13 2.89 -0.13", "N 1.74 1.49 -0.05", "W -2.91 3.07 -0.07", "W -2.94 0.00 -0.18", "N -1.39 4.53 0.24", "N -1.41 -1.55 0.26", "W -1.38 1.52 -1.80", "W 3.19 0.02 -0.19", "W 3.27 3.11 -0.07", "N -4.40 1.50 0.20"]}}, "as_the_other_functionals_relaxed_it": {"rev-vdW-DF2": {"lattice_longer_by_percent": 0.4, "bond_from_its_N_to_W_ang": 2.19}, "vdW-DF2": {"lattice_longer_by_percent": 2.9, "bond_from_its_N_to_W_ang": 2.23, "note": "Relaxed again without the adsorbate, its slab ended 0.08 eV below its first form in this functional, and its energies count from that lower one."}, "RPBE": {"lattice_longer_by_percent": 1.2, "bond_from_its_N_to_W_ang": 2.22}}, "orbital_levels_from_the_vacuum_eV": {"about": "An empty level within 1.2 eV of the vacuum is left out.", "r²SCAN+rVV10": {"free_adsorbate": {"highest_filled": -7.51, "lowest_empty": -3.56}}}, "runs_below": "They are those on the slab with its adsorbate, and any that ran out of memory. The references' had like inputs, and are left out with their warnings. The first steps were stopped after six on purpose, which the DFT code can call a failure.", "run_times": ["relaxations with a learned potential, and not DFT (99 atoms): 6 s on one shared H100.", "search for poses with the learned potential PET-MAD-S 1.6.0 and D3 (99 atoms): 560 s on 16 vCPUs (Intel Xeon).", "r²SCAN+rVV10 first steps from several poses in the DFT code, 3 runs (99 atoms): 825 to 872 s each on 8 vCPUs (AMD EPYC, Intel Xeon).", "r²SCAN+rVV10 relaxation (99 atoms): 543 s on 8 vCPUs (Intel Xeon).", "r²SCAN+rVV10 forces at displaced structures, for vibrations, in the DFT code (99 atoms): 2,447 s on 8 vCPUs (Intel Xeon).", "r²SCAN+rVV10 single point (99 atoms): 1,734 s on 32 vCPUs (AMD EPYC).", "r²SCAN+rVV10 single point (99 atoms): 309 s on 16 vCPUs (AMD EPYC).", "rev-vdW-DF2 relaxation (99 atoms): 410 s on 8 vCPUs (Intel Xeon).", "rev-vdW-DF2 single point (99 atoms): 96 s on 16 vCPUs (Intel Xeon).", "vdW-DF2 relaxation (99 atoms): 590 s on 8 vCPUs (Intel Xeon).", "vdW-DF2 single point (99 atoms): 175 s on 16 vCPUs (Intel Xeon).", "RPBE relaxation (99 atoms): 131 s on 8 vCPUs (AMD EPYC).", "RPBE single point (99 atoms): 69 s on 16 vCPUs (AMD EPYC)."]}